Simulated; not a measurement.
{"step": "Ru(CH2CHCH2)2(cod)* → Ru(CH2CHCH2)(CH2CCH2)(cod)* + H*", "covered_by": "CH2CHCH2*, 3 in the cell, or 1.9 a nm²", "abbreviations": {"cod": "1,5-cyclooctadiene, C8H12"}, "face": "Ru(0001)", "about": "Part of a network of reactions for the thermal atomic layer deposition of Ru on itself. The slab was cut from the crystal at rev-vdW-DF2's lattice (a = 2.711, c = 4.276 Å), and is 6.4 Å thick, with its lowest 50% of atoms held. In rev-vdW-DF2's tests of this slab with Cl, CO and an adatom, a finer k-mesh than the energies' moved an energy of adsorption by up to 0.01 eV (0.5%), a wider cell (where the site was the same) by 0.01 eV (0.6%), and more held layers by 0.07 eV (3.3%), where the percentages are of those energies' mean size.", "method": "Plane-wave PAW DFT in our DFT code. rev-vdW-DF2 made the structures and vibrations, from starts that learned potentials proposed, and r²SCAN+rVV10, optB88-vdW and RPBE are single points on those structures. optB88-vdW is close kin to rev-vdW-DF2, so their agreement shows little. RPBE has no dispersion, so it binds large fragments too weakly, to the slab and to each other. A star marks what is adsorbed. Energies are electronic, with no zero-point energy unless they say so. PET-MAD ran with D3 dispersion. The slab is Ru100, with its lowest 50 atoms held, in a cell of 1.59 nm² by 27.5 Å, with a dipole correction. Its k-mesh is 2×2 shifted for structures and 3×3 shifted for energies, which are extrapolated from a Gaussian smearing of 0.2 eV. Each energy had a search for lower electronic states. rev-vdW-DF2's also tested for a magnet, and the other methods have spin only where it found one. In a bond or a structure the slab's atoms are marked (s) and the layer's (l), and z is from the slab's highest atom under the layer alone. Atoms count as bonded within 1.22 times the sum of their covalent radii plus 0.1 Å, and hollows of different stacking aren't told apart. Wavenumbers are with the slab held still, so by the reduced mass the stretch of a bond to one of its atoms is too low, by up to about half where that atom is much the lighter. The layer is held still too, so the stretch of a heavy atom's bond to one of its light atoms can be several times too low. The layer's copies are spectators, and whatever the equation names is added to them. Every structure has that same count, which stay whole on the slab but are arranged anew, and its energy is taken against the layer alone, as its own search arranged it, which needn't be the lowest way. What is added can squeeze the spectators into the rest of a small cell, which can cost more than on a wide face at this coverage. Only a metal atom that is added, bare or in a complex, may bond to spectators, and not if one of its ligands is their like. Any other bond to one counts as another species, and so as another step. Whether such a layer would form, or last at a process's temperature, isn't tested here. Each reactant and product is at its lowest found, in a cell of its own with the whole layer. But Ru(CH2CHCH2)2(cod)* was sought by landing the free molecule, so a lower form may lie behind a barrier. A path may pass through such a form, and the values still count from the given one.", "the_layer_alone_in_rev-vdW-DF2": {"copies_by_their_bonds": {"C to 1 Ru (×2); C to 2 Ru": 3}}, "search": "The learned potential PET-MAD began 18 scans and 40 guesses with the bonds half made, tried tops in 64 further arrangements of the spectators, and refined the lowest. DFT tried 3 of its lowest paths, and a lower one may exist. Moves between sites, of the spectators too, are taken to be faster than the step.", "known_errors": ["Against 15 barriers of small molecules on Ru, Rh, Ir and NiAl, derived from measurements (three are those of functionals that match molecular beams, one of them RPBE), the mean absolute error was 0.41 eV (46% of the mean size) in rev-vdW-DF2, 0.50 (55%) in r²SCAN+rVV10, 0.35 (39%) in optB88-vdW and 0.16 (18%) in RPBE. On average rev-vdW-DF2 put the 7 from the gas 0.56 eV (77%) too low, the 5 splittings on the surface 0.29 eV (31%) too low and the 3 recombinations 0.28 eV (22%) too high. In rev-vdW-DF2, 29 differences between them of over 0.2 eV (0.87 on average) were 58% off, and 86% had the right sign. So rev-vdW-DF2 missed our pass mark (0.2 eV and 25%, with differences under 50% off and 85% right in sign). RPBE met it. Trends between faces are barely tested. No measured case had a halogen, a precursor or a large ligand, or was on Mo or a silicide.", "In all 26 whole reactions that were checked against tabulated enthalpies (of metal halides, carbonyls and RuO₄), all four methods put the way from the gaseous precursor to the film too far uphill, by a mean 1.6 to 1.9 eV a molecule (47% to 57% of the mean size). Their spread doesn't show this error, and how it's shared among the steps is unknown.", "That check is of clean faces. Among spectators only two values were checked, water's binding among O on Ru and CO's barrier to burning among O on Rh (with 0.44 of a layer, against the measured 0.5), and the mean absolute error was 0.18 eV (20% of the mean size) in rev-vdW-DF2, 0.33 (37%) in r²SCAN+rVV10, 0.18 (21%) in optB88-vdW and 0.27 (30%) in RPBE. These are too few for a pass.", "A lower arrangement may exist. A fragment that is no step's reactant has seldom had such a start.", "Of 161 random states and tops on covered faces, a search twice as long from another seed found one lower by over 0.1 eV for 29 (18%), by 1.12 eV at most, and only a higher one for 25. It found one for 1 of the 2 that had none.", "In 14 random cases with no spin in the narrower cells, VASP's r²SCAN+rVV10 gave the saddles' heights over their two ends within 0.008 eV of this program's on average (1.0% of their mean size), and 0.04 eV at worst."], "outcome": "The top is a saddle that was converged on DFT's forces, with a negative curvature along its mode. DFT relaxations from its two sides gave the structures before and after it. Those could stop at 0.05 eV/Å, so either may be a shelf and no true minimum.", "top_above_the_reactants_eV": {"covered": {"rev-vdW-DF2": 0.74, "r²SCAN+rVV10": 0.73, "optB88-vdW": 0.83, "RPBE": 0.79, "range": "0.10 eV, 13% of their mean size (0.10 eV without RPBE)"}, "clean": {"rev-vdW-DF2": 0.35, "r²SCAN+rVV10": 0.32, "optB88-vdW": 0.52, "RPBE": 1.12}}, "top_above_the_free_molecule_eV": {"covered": {"rev-vdW-DF2": -0.54, "r²SCAN+rVV10": -0.88, "optB88-vdW": -0.53, "RPBE": 1.51, "range": "2.39 eV, 276% of their mean size (0.35 eV without RPBE)", "signs": "differ, but only by RPBE's"}, "clean": {"rev-vdW-DF2": -1.12, "r²SCAN+rVV10": -1.56, "optB88-vdW": -0.94, "RPBE": 1.6}}, "rise_of_the_top_from_the_clean_face_eV": {"rev-vdW-DF2": 0.58, "r²SCAN+rVV10": 0.68, "optB88-vdW": 0.41, "RPBE": -0.09, "range": "0.77 eV, 175% of their mean size (0.27 eV without RPBE)", "signs": "differ, but only by RPBE's"}, "rates": {"about": "By transition-state theory, at kT/h over the highest in free energy of the top and the two sides, with no tunnelling, diffusion or count of equivalent paths. Where two fragments meet, a constant is per site, and is to be multiplied by both coverages. The adsorbate's atoms vibrate harmonically on a rigid slab, with imaginary modes and those under 50 cm⁻¹ raised to that, which understates the entropy of what is loosely bound. They leave out the layer's own vibrations and the entropy of its arrangements. The products apart have no energy here, so no rise to them is counted.", "°C": [200, 300, 400], "forward": {"rev-vdW-DF2_zero_point_change_to_the_top_eV": -0.19, "rev-vdW-DF2_prefactor_over_the_top_at_300_°C_per_s": "1.2e+13", "log10_rate_constant_per_s": {"rev-vdW-DF2": [7.1, 8.2, 9.0], "r²SCAN+rVV10": [7.3, 8.4, 9.2], "optB88-vdW": [6.1, 7.4, 8.4], "RPBE": [6.6, 7.8, 8.7], "range": [1.2, 1.0, 0.8], "range_without_RPBE": [1.2, 1.0, 0.8]}}, "from_the_gas": {"about": "Of an ideal gas that is trapped at every collision, and then either leaves or takes this step, on 15 sites a nm². It assumes a free way to where the path begins, which may be a ready hole in the layer, so the real chance may be orders of magnitude lower.", "collisions_per_site_and_s_at_10_Pa": [4700.0, 4300.0, 4000.0], "log10_chance_per_collision_if_the_way_in_is_free": {"rev-vdW-DF2": [0.0, 0.0, 0.0], "r²SCAN+rVV10": [0.0, 0.0, 0.0], "optB88-vdW": [0.0, 0.0, 0.0], "RPBE": [-18.3, -15.8, -14.0], "range": [18.3, 15.8, 14.0], "range_without_RPBE": [0.0, 0.0, 0.0]}}}, "in_rev-vdW-DF2": {"apart": {"Ru(CH2CHCH2)2(cod)*": "C to 1 Ru; C to 3 Ru; H to 1 Ru (×2)"}, "along_the_path": {"before": {"eV_against_the_top_on_the_structures_mesh": -0.45, "parting_C13–H14_Å": 1.15, "bonded": "C to 1 Ru (×2); C to 3 Ru; H to 1 Ru"}, "top": {"eV_against_the_top_on_the_structures_mesh": 0.0, "parting_C13–H14_Å": 1.65, "bonded": "C to 1 Ru (×2); H to 1 Ru (×2); C to 2 Ru"}, "after": {"eV_against_the_top_on_the_structures_mesh": -0.33, "parting_C13–H14_Å": 2.45, "bonded": "C to 1 Ru (×2); H to 3 Ru; C to 2 Ru; H to 1 Ru"}}, "at_the_top": {"bonds_to_the_slab_Å": {"C10–Ru(s)": [2.23], "C13–Ru(s)": [2.29], "H14–Ru(s)": [1.71], "C15–Ru(s)": [2.19, 2.29], "H17–Ru(s)": [1.89]}, "own_bonds_Å": {"Ru1–C2": 2.3, "Ru1–C5": 2.22, "C2–C5": 1.41, "Ru1–C7": 2.24, "C5–C7": 1.41, "Ru1–C10": 2.45, "Ru1–C13": 2.07, "C10–C13": 1.48, "C13–C15": 1.46, "C15–H17": 1.17, "Ru1–C18": 2.13, "Ru1–C20": 2.14, "C18–C20": 1.43, "C20–C22": 1.51, "C22–C25": 1.54, "Ru1–C28": 2.2, "C25–C28": 1.53, "Ru1–C30": 2.19, "C28–C30": 1.41, "C30–C32": 1.51, "C18–C35": 1.53, "C32–C35": 1.54}, "bader_charge_e": -0.51, "bader_charges_e": {"Ru1": 0.77, "C2": -0.14, "C5": -0.09, "C7": -0.16, "C10": -0.26, "C13": -0.2, "C15": -0.26, "C18": -0.1, "C20": -0.09, "C22": 0.05, "C25": 0.05, "C28": -0.11, "C30": -0.1, "C32": 0.06, "C35": 0.05}, "work_function_eV": {"the_layer_alone": 4.36, "with_it": 3.95}, "wavenumbers_cm-1": "907i 27 36 47 78 81 97 130 153 182 196 222 230 242 256 274 294 309 324 336 370 379 394 396 418 440 466 472 490 513 524 530 582 598 683 690 714 730 769 779 802 812 815 827 848 856 857 874 880 901 904 958 961 969 979 987 997 998 1006 1058 1069 1079 1098 1140 1162 1173 1180 1193 1202 1207 1218 1227 1273 1283 1306 1312 1342 1349 1362 1370 1383 1410 1431 1438 1443 1451 1452 1467 1491 1616 2253 2880 2893 2920 2925 2929 2934 2937 2946 2958 2965 2968 2980 2992 3001 3007 3013 3025 3040 3059 3121", "to_the_nearest_spectators_Å": ["H9–H(l) 2.41", "H6–H(l) 2.60", "H24–H(l) 2.67"], "structure_Å": "Ru1 0.00 0.00 4.06; C2 -1.98 0.30 5.19; H3 -1.91 -0.39 6.03; H4 -2.29 1.31 5.44; C5 -2.20 -0.17 3.88; H6 -2.63 0.51 3.13; C7 -1.64 -1.38 3.41; H8 -1.76 -1.61 2.34; H9 -1.57 -2.26 4.06; C10 0.04 1.60 2.20; H11 0.53 2.50 2.60; H12 -1.01 1.52 2.51; C13 0.88 0.38 2.22; H14 0.11 -0.82 1.39; C15 2.24 0.53 1.73; H16 3.04 -0.06 2.21; H17 2.57 1.65 1.81; C18 0.39 -1.50 5.52; H19 -0.47 -2.17 5.62; C20 1.23 -1.72 4.38; H21 0.95 -2.53 3.69; C22 2.72 -1.42 4.42; H23 3.23 -2.18 5.06; H24 3.13 -1.57 3.41; C25 3.02 0.00 4.93; H26 3.29 -0.01 5.99; H27 3.91 0.40 4.40; C28 1.86 0.97 4.71; H29 2.08 1.80 4.02; C30 0.84 1.24 5.66; H31 0.39 2.23 5.63; C32 0.76 0.54 7.00; H33 1.52 0.95 7.69; H34 -0.22 0.77 7.45; C35 0.92 -0.99 6.86; H36 1.97 -1.28 6.99; H37 0.37 -1.49 7.68; Ru(s) -0.22 1.92 0.01; Ru(s) 1.15 -0.42 0.08; Ru(s) 2.53 1.93 -0.07; H(l) -1.80 -4.09 2.52; H(l) -4.70 -0.65 2.06; H(l) 3.57 -4.05 2.51"}}, "notes": ["The two faces' tops are bound in unlike ways, so their difference includes a change of path.", "In RPBE the reactant lies above the free molecule at this structure, so barriers and rates from that state mean little there."], "doubts": ["The barrier to getting through the layer from the gas has no estimate here, and may be what limits this step.", "Some of these results are doubtful; see the notes after them."], "notes_on_the_results": {"doubts": ["On PET-MAD 13 of 112 starts of Ru(CH2CHCH2)2(cod)* on the clean face broke up, so it may split as it lands. Its state is only the lowest that stayed whole."]}, "run_times": ["a search for a fragment's layers with the learned potential PET-MAD (212 atoms): 12,002 s on 16 vCPUs (Intel Xeon).", "anneals by molecular dynamics, and relaxations with a learned potential, and not DFT (124 atoms): 135 s on one shared H100.", "relaxations with a learned potential, and not DFT (124 atoms): 1 s on one shared H100.", "rev-vdW-DF2 relaxation of a slab in our DFT code, 4 runs (124 atoms): 267 to 619 s each on 16 vCPUs (Intel Xeon).", "rev-vdW-DF2 single point on a slab in our DFT code, with a search for lower electronic states, 4 runs (124 to 161 atoms): 49 to 2,294 s each on 16 vCPUs (AMD EPYC, Intel Xeon).", "a search for a fragment's poses with the learned potential PET-MAD (137 atoms): 1,658 s on 16 vCPUs (Intel Xeon).", "a search for a step's saddles with the learned potential PET-MAD, 2 runs (137 to 161 atoms): 2,479 to 3,026 s each on 16 vCPUs (Intel Xeon).", "a search for a fragment's poses among spectators with the learned potential PET-MAD (161 atoms): 582 s on 16 vCPUs (AMD EPYC).", "rev-vdW-DF2 search for a saddle and its ends in our DFT code, with the learned potential PET-MAD choosing the steps (161 atoms): 3,808 s on 16 vCPUs (Intel Xeon).", "r²SCAN+rVV10 single point on a slab in our DFT code, with a search for lower electronic states, 2 runs (124 to 161 atoms): 367 to 453 s each on 16 vCPUs (AMD EPYC).", "optB88-vdW single point on a slab in our DFT code, with a search for lower electronic states, 2 runs (124 to 161 atoms): 197 to 217 s each on 16 vCPUs (AMD EPYC, Intel Xeon).", "RPBE single point on a slab in our DFT code, with a search for lower electronic states, 2 runs (124 to 161 atoms): 111 to 172 s each on 16 vCPUs (AMD EPYC, Intel Xeon).", "rev-vdW-DF2 force constants of an adsorbate by finite differences in our DFT code, 7 runs (161 atoms): 1,224 to 3,469 s each on 16 vCPUs (AMD EPYC, Intel Xeon)."]}